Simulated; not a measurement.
{"formula": "C28H14I2N4S12", "space_group": "P-1", "property": "relaxed structure and formation energy", "method": {"name": "r²SCAN+rVV10", "program": "dft", "known_error": "On molecular and organic crystals with hydrogen in our tests, none with a Hubbard U, it put 14 formation energies 0.1 eV per atom below their measured enthalpies, and made volumes 5% too small, on average. Its competing phases and elements may have used any of our builds. Put on one zero, their energies agreed within 0.13 meV per atom in nine of ten, but about one magnetic run in fifty ended in another state."}, "notes": ["The values with spin–orbit coupling rest on a further run, with no atom moved and the spins started along c. All the others leave it out.", "The hull is built from a list of measured and predicted phases of these elements, in the same method. Most of those were relaxed by a learned potential and then loosely by DFT, which in a few left the potential's cell as it was.", "The formula unit of a net moment is C₁₄H₇N₂S₆I.", "The states at the Fermi level are averaged over about 0.1 eV.", "The formation energy leaves out zero-point energy, which matters with so much hydrogen.", "The cohesive energy is relative to free atoms, and not to free molecules.", "An organic compound can lie far above the hull and still keep, since its bonds change only over high barriers.", "The groups are judged by their atoms' distances, and leave out bonds to metals.", "A label such as C1 counts that element's sites, in the structure's order.", "The formation energy is relative to graphite, H₂ molecules, N₂ molecules, orthorhombic S₈ and solid I₂.", "Our list of phases has no other structure of this formula, so none was compared.", "Without a U, r²SCAN+rVV10 can turn an insulating salt or complex with moments into a metal.", "r²SCAN+rVV10 can give a metal moments that are too large, or that the real one lacks, and can choose the wrong order."], "caution": "Some of these results are doubtful; see the notes after them.", "structure": {"cell": {"a": 8.109, "b": 8.36, "c": 12.472, "alpha": 81.88, "beta": 82.77, "gamma": 80.78}, "sites": [["C", "2i", 0.0104, 0.0708, 0.39], ["C", "2i", 0.0205, 0.1422, 0.2786], ["C", "2i", 0.0837, 0.891, 0.7942], ["C", "2i", 0.0971, 0.0467, 0.5711], ["C", "2i", 0.1078, 0.1155, 0.4644], ["C", "2i", 0.1394, 0.246, 0.2379], ["C", "2i", 0.1991, 0.3072, 0.9173], ["C", "2i", 0.2264, 0.4695, 0.9477], ["C", "2i", 0.2375, 0.4699, 0.7094], ["C", "2i", 0.3403, 0.6474, 0.5348], ["C", "2i", 0.3507, 0.5532, 0.7408], ["C", "2i", 0.35, 0.828, 0.2279], ["C", "2i", 0.364, 0.7241, 0.4307], ["C", "2i", 0.4599, 0.9112, 0.2604], ["H", "2i", 0.0999, 0.2555, 0.9726], ["H", "2i", 0.1167, 0.5627, 0.9372], ["H", "2i", 0.1698, 0.085, 0.6276], ["H", "2i", 0.1906, 0.2064, 0.4369], ["H", "2i", 0.2539, 0.4547, 0.0324], ["H", "2i", 0.3133, 0.2187, 0.9201], ["H", "2i", 0.4748, -0.0026, 0.7904], ["N", "2i", 0.1718, 0.9191, 0.8538], ["N", "2i", 0.2419, 0.3296, 0.2075], ["S", "2i", 0.1234, 0.3253, 0.7848], ["S", "2i", 0.2004, 0.5072, 0.5724], ["S", "2i", 0.2617, 0.6861, 0.3241], ["S", "2i", 0.4087, 0.5448, 0.8712], ["S", "2i", 0.4445, 0.6872, 0.6396], ["S", "2i", 0.4986, 0.8698, 0.3953], ["I", "2i", 0.2808, 0.8607, 0.0704]], "relaxed_in": "r²SCAN+rVV10", "before_relaxation": {"source": "a measured one from the Crystallography Open Database", "space_group": "P-1", "cell": {"a": 8.239, "b": 8.441, "c": 12.715, "alpha": 81.29, "beta": 82.52, "gamma": 80.49}, "sites": [["C", "2i", 0.0094, 0.0707, 0.3917], ["C", "2i", 0.0176, 0.1399, 0.2857], ["C", "2i", 0.0834, 0.8979, 0.7884], ["C", "2i", 0.0981, 0.0489, 0.5685], ["C", "2i", 0.1071, 0.1163, 0.4654], ["C", "2i", 0.1305, 0.2512, 0.2421], ["C", "2i", 0.2029, 0.3138, 0.9097], ["C", "2i", 0.2308, 0.4752, 0.9383], ["C", "2i", 0.2383, 0.4769, 0.7037], ["C", "2i", 0.3322, 0.6585, 0.5293], ["C", "2i", 0.3468, 0.5605, 0.7325], ["C", "2i", 0.347, 0.8332, 0.2263], ["C", "2i", 0.3569, 0.7316, 0.4278], ["C", "2i", 0.4511, 0.919, 0.2568], ["H", "2i", 0.1235, 0.2678, 0.964], ["H", "2i", 0.133, 0.5544, 0.9269], ["H", "2i", 0.1621, 0.0798, 0.6147], ["H", "2i", 0.177, 0.1933, 0.4413], ["H", "2i", 0.2459, 0.4624, 0.0137], ["H", "2i", 0.3062, 0.2397, 0.9102], ["H", "2i", 0.4984, 0.0047, 0.7913], ["N", "2i", 0.1644, 0.9248, 0.848], ["N", "2i", 0.222, 0.3384, 0.2058], ["S", "2i", 0.1278, 0.331, 0.78], ["S", "2i", 0.1943, 0.5162, 0.5688], ["S", "2i", 0.2592, 0.6901, 0.3214], ["S", "2i", 0.4083, 0.5505, 0.8607], ["S", "2i", 0.4333, 0.7012, 0.6331], ["S", "2i", 0.4878, 0.8812, 0.3912], ["I", "2i", 0.2821, 0.8603, 0.0708]]}}, "values": {"formation_energy_eV_per_atom": 0.221, "energy_above_hull_meV_per_atom": 378, "cohesive_energy_eV_per_atom": 4.9, "band_gap_eV": 0.0, "states_at_fermi_level_per_eV_per_atom": 0.12, "unenhanced_sommerfeld_coefficient_mJ_per_K2_per_mol_of_atoms": 0.29, "density_g_per_cm3": 2.11, "volume_Å3_per_atom": 13.69, "magnetic_order": "ferromagnetic", "kind_of_order_is_decided_in_this_method": false, "net_moment_μB_per_formula_unit": 0.95, "formation_energy_with_spin_orbit_eV_per_atom": 0.222, "band_gap_with_spin_orbit_eV": 0.0, "states_at_fermi_level_with_spin_orbit_per_eV_per_atom": 0.12, "covalent_groups_of_non_metals_per_formula_unit": {"C12H4N4": 1, "C8H5IS6": 2}, "dimensions_of_bonding": 0, "is_polar": false, "nearest_neighbours_Å": {"C–H": 1.08, "C–N": 1.16, "C–C": 1.35, "C–S": 1.73, "C–I": 2.08}, "neighbours": {"C1 and C2": "3 C at 1.40 to 1.43 Å", "C3 and C6": "1 N at 1.16 Å and 1 C at 1.40 Å (N–C–C 177 to 179°)", "C4 and C5": "1 H at 1.08 to 1.09 Å and 2 C at 1.37 to 1.41 Å (C–C–C 121°)", "C7 and C8": "2 H at 1.09 Å (108 to 109° apart), 1 C at 1.52 Å and 1 S at 1.81 Å (C–C–S 113°)", "C9, C10, C11 and C13": "1 C at 1.36 to 1.37 Å and 2 S at 1.74 to 1.75 Å", "C12": "1 C at 1.35 Å, 1 S at 1.74 Å (C–C–S 117°) and 1 I at 2.08 Å", "C14": "1 H at 1.08 Å, 1 C at 1.35 Å and 1 S at 1.73 Å (C–C–S 117°)", "H1, H2, H3, H4, H5, H6 and H7": "1 C at 1.08 to 1.09 Å", "N1 and N2": "1 C at 1.16 Å", "S1, S2, S3, S4, S5 and S6": "2 C at 1.73 to 1.81 Å (95 to 102° apart)", "I": "1 C at 2.08 Å"}, "lowest_mixture_of_other_formulas": [{"formula": "C", "share_of_atoms": 0.467}, {"formula": "NH4I", "space_group": "P4/nmm", "share_of_atoms": 0.2, "formation_energy_eV_per_atom": -0.499, "structure_is_from": "the Materials Project"}, {"formula": "(NH4)2S5", "space_group": "P2_1/c", "share_of_atoms": 0.188, "formation_energy_eV_per_atom": -0.3, "structure_is_from": "the Materials Project"}, {"formula": "S", "share_of_atoms": 0.138}, {"formula": "N2", "space_group": "P4_2/mnm", "share_of_atoms": 0.008, "formation_energy_eV_per_atom": -0.047, "structure_is_from": "the Materials Project"}], "energy_above_that_mixture_meV_per_atom": 378}, "measured": ["Measured at 150 K: a = 8.239 Å, b = 8.441 Å, c = 12.715 Å, α = 81.29°, β = 82.52° and γ = 80.49° (Lieffrig et al., Crystal Growth & Design, 2012; COD 4506562). The relaxed volume is 4.1% smaller. In the measured cell, the relaxed fractional coordinates put every atom but H within 0.18 Å of its measured place, and every H within 0.26 Å. A measured place of H is often rough, above all where it was found with X-rays, which hardly see H and put it too near the atom that it is bonded to."], "notes_on_the_results": {"notes": ["DFT reaches this structure both by itself and after a learned potential has taken the relaxation's first steps. No distortion of lower symmetry was looked for, except any that an order of spins or orbitals brings, so the crystal may be unstable against one.", "The strongest bonds, judged by their lengths, form separate C₁₂H₄N₄ and C₈H₅S₆I groups, and the shortest contact between those is H–N at 2.28 Å. Between atoms other than H it is N–I at 2.90 Å.", "The magnetic order is undecided, since a rougher run with opposed spins, which are slight within the atomic spheres, ended near or below parallel spins and wasn't followed up.", "Any gap is under 0.05 eV. Its Fermi level lies about 0.7 eV above a gap of about 0.3 eV, with 4 electrons between them for every 60 atoms, and about 0.2 eV below a gap of about 1.4 eV, with 2 holes between them for every 60 atoms."]}, "run_times": {"relaxation_and_ground_state": ["The learned potential PET-MAD, first guess at the structure, which DFT may not use (60 atoms): 39 s on 4 vCPUs (AMD EPYC).", "r²SCAN+rVV10 single point, 12 runs: from 34 s (60 atoms, 60 k-points, light settings) to 2.8 min (60 atoms, 60 k-points, spin-polarised, light settings) on 16 vCPUs, summing to 16 min.", "r²SCAN+rVV10 relaxation, 6 runs (60 atoms): from 71 s (108 k-points, 2 steps) to 7.4 min (60 k-points, spin-polarised, 10 steps) on 16 vCPUs, summing to 23 min.", "r²SCAN+rVV10 single point with band energies, 2 runs (60 atoms, 108 k-points, spin-polarised): 2.4 min (bands at 22 k-points) and 2.5 min (bands at 135 k-points) on 16 vCPUs (AMD EPYC).", "r²SCAN+rVV10 single point with density of states (60 atoms, 32 k-points, 256-point k-mesh for the density of states, spin-polarised): 6.2 min on 16 vCPUs (Intel Xeon).", "r²SCAN+rVV10+SOC single point with density of states (60 atoms, 32 k-points, 256-point k-mesh for the density of states): 35 min on 16 vCPUs (AMD EPYC).", "Together these used 23 vCPU-hours."]}}